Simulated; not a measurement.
{"formula": "TaSe2", "space_group": "Pm", "property": "relaxed structure and formation energy", "method": {"name": "r²SCAN+rVV10", "program": "dft", "known_error": "On layered crystals in our tests, it missed measured formation enthalpies by 0.08 eV per atom and volumes by 1.9% on average. Its competing phases and elements may have used any of our builds. Put on one zero, their energies agreed within 0.13 meV per atom in nine of ten, but about one magnetic run in fifty ended in another state."}, "notes": ["A learned potential took the relaxation's first steps, and DFT finished it. No distortion of lower symmetry was looked for, except any that an order of spins or orbitals brings, so the crystal may be unstable against one.", "The values with spin–orbit coupling rest on a further run, with no atom moved and the spins started along c. All the others leave it out.", "The hull is built from a list of measured and predicted phases of these elements, in the same method. Most of those were relaxed by a learned potential and then loosely by DFT, which in a few left the potential's cell as it was.", "In our tests the cohesive energies of 22 transition metals missed by 0.4 eV per atom on average, and a compound carries its elements' errors in proportion.", "A label such as Ta1 counts that element's sites, in the structure's order.", "The formation energy is relative to bcc Ta and trigonal Se.", "Its gap is called direct or indirect in the zone of the magnetic cell, which is twice as large as the crystal's primitive cell and folds its bands.", "Its two gaps alone don't show whether spin–orbit coupling has inverted the bands.", "The magnetic orders were compared without spin–orbit coupling, which is strong on Ta, and can change which is lowest.", "r²SCAN+rVV10 can choose the wrong magnetic order, or give one to a crystal that really has none."], "caution": "Some of these results are doubtful; see the notes after them.", "structure": {"cell": {"a": 5.969, "b": 3.456, "c": 6.794, "beta": 107.12}, "sites": [["Ta", "1a", 0, 0, 0], ["Ta", "1b", 0.4974, 0.5, 0.9999], ["Se", "1a", 0.245, 0, 0.7424], ["Se", "1a", 0.4179, 0, 0.258], ["Se", "1b", 0.7457, 0.5, 0.7447], ["Se", "1b", 0.9169, 0.5, 0.2558]], "relaxed_in": "r²SCAN+rVV10", "before_relaxation": {"source": "a calculated one from the Alexandria database", "space_group": "Fmm2", "cell": {"a": 3.471, "b": 14.088, "c": 6.004}, "sites": [["Ta", "4a", 0, 0, 0], ["Se", "8c", 0, 0.1193, 0.3335]]}}, "values": {"formation_energy_eV_per_atom": -0.943, "energy_above_hull_meV_per_atom": 0, "cohesive_energy_eV_per_atom": 5.52, "band_gap_eV": 0.19, "gap_is_direct": false, "least_direct_gap_eV": 0.29, "density_g_per_cm3": 8.4, "volume_Å3_per_atom": 22.33, "magnetic_order": "antiferromagnetic", "kind_of_order_is_decided_in_this_method": true, "net_moment_μB_per_formula_unit": 0.0, "formation_energy_with_spin_orbit_eV_per_atom": -0.941, "band_gap_with_spin_orbit_eV": 0.06, "dimensions_of_bonding": 2, "is_polar": true, "nearest_neighbours_Å": {"Ta–Se": 2.59}, "neighbours": {"Ta1": "6 Se (2 at 2.59 and 4 at 2.60 Å) and 6 Ta (2 at 3.44 and 4 at 3.46 Å) [TaSe₆ trigonal prism]", "Ta2": "6 Se (2 at 2.59 and 4 at 2.60 Å) and 6 Ta (2 at 3.44 and 4 at 3.46 Å) [TaSe₆ trigonal prism]", "Se1": "3 Ta (1 at 2.59 and 2 at 2.60 Å)", "Se2": "3 Ta (1 at 2.59 and 2 at 2.60 Å)", "Se3": "3 Ta (1 at 2.59 and 2 at 2.60 Å)", "Se4": "3 Ta (1 at 2.59 and 2 at 2.60 Å)"}, "lowest_mixture_of_other_formulas": [{"formula": "Ta7Se12", "space_group": "C2/m", "share_of_atoms": 0.704, "formation_energy_eV_per_atom": -0.915, "structure_is_by_analogy": true}, {"formula": "TaSe3", "space_group": "P2_1/m", "share_of_atoms": 0.296, "formation_energy_eV_per_atom": -0.762, "structure_is_from": "the Materials Project"}], "energy_above_that_mixture_meV_per_atom": -73}, "measured": ["Measured on TaSe2 (P63/mmc): band gap 0 eV (a metal, no gap).", "Measured on TaSe2 (2H, P63/mmc): band gap 0 eV (a metal, no gap).", "Measured on Se2Ta (phase not stated): band gap 0 eV (a metal, no gap).", "Measured on TaSe2 (2H, P63/mmc): density 8.669 g/cm³.", "Measured on TaSe2 (α): density 8.6 g/cm³.", "Measured on TaSe2 (P63/mmc): volume 21.67 Å³/atom (diffraction).", "Measured on TaSe2 (P63/mmc): volume 21.75 Å³/atom (diffraction)."], "notes_on_the_results": {"notes": ["The crystal's structure is within 0.1 Å of space group R3m.", "The crystal's relaxation began in space group Fmm2 with 3 atoms in the primitive cell, and didn't keep that symmetry.", "Through its 6 Se, each Ta shares edges with 6 Ta.", "The strongest bonds, judged by their lengths, form layers, and the shortest contact between those is Se–Se at 3.73 Å.", "Another structure of this formula, a measured one (COD 2310532) in space group P6_3/mmc, lies 5 meV per atom above the crystal, which counts as a tie, and has nearly the same volume.", "Calculated moments can open a gap as narrow as this crystal's in one that is really a metal, as r²SCAN's do in TaSe₂, though a real gap may also be wider."]}, "run_times": {"relaxation_and_ground_state": ["The learned potential PET-MAD, first guess at the structure, which DFT may not use (3 atoms): 9 s on 4 vCPUs (AMD EPYC).", "r²SCAN+rVV10 single point, 12 runs: from 8 s (3 atoms, 448 k-points, light settings) to 18 s (6 atoms, 240 k-points, spin-polarised, light settings) on 4 vCPUs (AMD EPYC), summing to 2.9 min.", "r²SCAN+rVV10 single point, 4 runs (spin-polarised, light settings): from 11 s (6 atoms, 240 k-points) to 20 s (12 atoms, 168 k-points) on 16 vCPUs (AMD EPYC), summing to 54 s.", "r²SCAN+rVV10 relaxation, 8 runs (spin-polarised): from 15 s (3 atoms, 540 k-points, 7 steps) to 1.8 min (12 atoms, 960 k-points, 2 steps) on 16 vCPUs (AMD EPYC), summing to 6.5 min.", "r²SCAN+rVV10 single point with band energies, 4 runs (12 atoms, spin-polarised): from 13 s (48 k-points, bands at 15 k-points) to 1.8 min (960 k-points, bands at 163 k-points) on 16 vCPUs (AMD EPYC), summing to 4.3 min.", "r²SCAN+rVV10+SOC single point with band energies, 2 runs (12 atoms, 48 k-points): 27 s (bands at 15 k-points) and 38 s (with a search for the band edges over many further k-points) on 16 vCPUs (AMD EPYC).", "Together these used 3.6 vCPU-hours."]}}